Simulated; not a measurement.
{"series": "F as an interstitial at the grain boundaries of CoSi2 (fluorite)", "what_changes": "the boundary", "about": "These values are gathered from the members' own records, and the series may have further members that aren't given here. A pair of members is compared in the methods that have both. The methods disagree on it if two put it in opposite orders, each by more than any stated margin, and it's otherwise too close to tell if one is within that margin. Signs are counted likewise. A percentage is null where the mean size is within the margin. Agreement between methods doesn't show that they're right.", "quantities": [{"quantity": "segregation energy, in eV: the guest's lowest form at the boundary less its lowest in the bulk, so negative where it's bound", "methods_and_checks": ["r²SCAN relaxations, from a learned potential's search, with the other methods as single points on those structures, scaled to their own lattices. They're at 0 K, with one guest in a small periodic cell. A guest is kept to its named sort of site, in the bulk too, though it may prefer another. In our tests on 6 cases in conducting compounds, twice the area moved the lowest segregation energy by 0.03 eV on average (3% of the mean size, and at most 0.05 eV), and the change in the work of separation by 0.02 eV on average (2% of the mean size, and at most 0.03 eV). Harder searches on other potentials found a form over 0.05 eV lower, in the bulk or at the boundary, in 1 of 20 random cases, and on the faces in 1 of 20. The wider cells were of NiAl, RuAl and TiN, the searches were in those, ZrN and TaN, and neither had a silicide or an antisite. An added guest in a conducting compound has many forms. The perfect crystal's energy, from which a segregation energy counts, is corrected to a cell of 324 sites, by r²SCAN's change there, in every method. Too few measurements could be compared to pass or fail our segregation energies in conducting compounds. Against the only one, a loosely measured free energy in NiAl, r²SCAN bound the guest too strongly, by 438% of the measured size."], "members": [{"member": "Σ3 (112)[1-10] symmetric tilt boundary", "r²SCAN": -1.34, "PBEsol": -1.44, "RPBE": -1.31}, {"member": "Σ9 (221)[1-10] symmetric tilt boundary", "note": "In its lowest form at the boundary the two sides have sheared by 0.4 Å, which one atom couldn't do to a wide boundary, so its energy depends on the cell's coverage.", "r²SCAN": -0.38, "PBEsol": -0.57, "RPBE": -0.46}, {"member": "Σ11 (113)[1-10] symmetric tilt boundary", "note": "In a form that counts at the boundary, the pushed Co atom lies 4.8 Å from the guest. So they're nearly two separate defects, which may gain more by parting further than was allowed.", "r²SCAN": -1.76, "PBEsol": -1.74, "RPBE": -1.55}, {"member": "Σ5 (310)[001] symmetric tilt boundary", "r²SCAN": -1.48, "PBEsol": -1.29, "RPBE": -1.36}], "agreement": {"margin": 0.05, "all methods": {"on_each_member's_sign": {"agree": 4, "disagree": 0}, "on_each_pair's_order": {"agree": 5, "disagree": 1}}, "PBEsol against r²SCAN": {"on_each_member's_sign": {"agree": 4, "disagree": 0}, "on_each_pair's_order": {"agree": 5, "disagree": 1}, "mean_difference": -0.02, "mean_absolute_difference_as_percent_of_the_mean_size": 10.1, "mean_absolute_difference_in_changes_between_members_as_percent_of_their_mean_size": 29.4}, "RPBE against r²SCAN": {"on_each_member's_sign": {"agree": 4, "disagree": 0}, "on_each_pair's_order": {"agree": 5, "disagree": 0, "too_close_to_tell": 1}, "mean_difference": 0.07, "mean_absolute_difference_as_percent_of_the_mean_size": 8.9, "mean_absolute_difference_in_changes_between_members_as_percent_of_their_mean_size": 22.4}}}, {"quantity": "change in the ideal work of separation, in eV for each guest, when the boundary is parted into two free faces, with the guest in its lowest form on or just under either face", "methods_and_checks": ["r²SCAN relaxations, from a learned potential's search, with the other methods as single points on those structures, scaled to their own lattices. They're at 0 K, with one guest in a small periodic cell. A guest is kept to its named sort of site, in the bulk too, though it may prefer another. In our tests on 6 cases in conducting compounds, twice the area moved the lowest segregation energy by 0.03 eV on average (3% of the mean size, and at most 0.05 eV), and the change in the work of separation by 0.02 eV on average (2% of the mean size, and at most 0.03 eV). Harder searches on other potentials found a form over 0.05 eV lower, in the bulk or at the boundary, in 1 of 20 random cases, and on the faces in 1 of 20. The wider cells were of NiAl, RuAl and TiN, the searches were in those, ZrN and TaN, and neither had a silicide or an antisite. An added guest in a conducting compound has many forms. Too few measurements could be compared to pass or fail our changes to cohesion in conducting compounds. r²SCAN had the right sign for 0 of 2 guests that mechanical tests find to strengthen NiAl's boundaries, or for 2 of 2 with the guest left where the cut finds it. No other compound was checked."], "members": [{"member": "Σ3 (112)[1-10] symmetric tilt boundary", "note": "So its faces are metastable, and the value of a guest that disturbs them is unsure by up to about 0.9 eV.", "r²SCAN": -2.41, "PBEsol": -2.16, "RPBE": -2.38}, {"member": "Σ9 (221)[1-10] symmetric tilt boundary", "note": "In its lowest form at the boundary the two sides have sheared by 0.4 Å, which one atom couldn't do to a wide boundary, so its energy depends on the cell's coverage. ", "r²SCAN": -3.29, "PBEsol": -2.97, "RPBE": -3.1}, {"member": "Σ11 (113)[1-10] symmetric tilt boundary", "note": "In a form that counts at the boundary, the pushed Co atom lies 4.8 Å from the guest. So they're nearly two separate defects, which may gain more by parting further than was allowed. In a form that counts on the faces, the pushed Co atom lies 6.9 Å from the guest. So they're nearly two separate defects, which may gain more by parting further than was allowed. In r²SCAN, on the faces, the cell without the guest is magnetic, which may be an artefact. So its faces are metastable, and the value of a guest that disturbs them is unsure by up to about 0.6 eV.", "r²SCAN": -1.89, "PBEsol": -1.8, "RPBE": -2.06}, {"member": "Σ5 (310)[001] symmetric tilt boundary", "note": "Relaxed again without the guest, the host of the form that the cut leaves ends in another form, 0.12 eV below the clean parted cell in r²SCAN. The guest's energies there count from that host. If it takes that form only once the guest has gone, they're too high by as much. In r²SCAN and RPBE, on the faces, the cell without the guest is magnetic, which may be an artefact. So its faces are metastable, and the value of a guest that disturbs them is unsure by up to about 0.6 eV. ", "r²SCAN": -2.28, "PBEsol": -2.34, "RPBE": -2.3}], "agreement": {"margin": 0.05, "all methods": {"on_each_member's_sign": {"agree": 4, "disagree": 0}, "on_each_pair's_order": {"agree": 5, "disagree": 1}}, "PBEsol against r²SCAN": {"on_each_member's_sign": {"agree": 4, "disagree": 0}, "on_each_pair's_order": {"agree": 5, "disagree": 1}, "mean_difference": 0.15, "mean_absolute_difference_as_percent_of_the_mean_size": 7.3, "mean_absolute_difference_in_changes_between_members_as_percent_of_their_mean_size": 30.0}, "RPBE against r²SCAN": {"on_each_member's_sign": {"agree": 4, "disagree": 0}, "on_each_pair's_order": {"agree": 6, "disagree": 0}, "mean_difference": 0.0075, "mean_absolute_difference_as_percent_of_the_mean_size": 4.2, "mean_absolute_difference_in_changes_between_members_as_percent_of_their_mean_size": 26.1}}}]}